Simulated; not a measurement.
{"formula": "Sc3BiSb2", "space_group": "C2/c", "property": "relaxed structure and formation energy", "method": {"name": "r²SCAN+rVV10", "program": "dft"}, "notes": ["A learned potential took the relaxation's first steps, and DFT finished it. No distortion of lower symmetry was looked for, except any that an order of spins or orbitals brings, so the crystal may be unstable against one.", "The values with spin–orbit coupling rest on a further run, with no atom moved. All the others leave it out.", "The hull is built from a list of measured and predicted phases of these elements, in the same method. Most of those were relaxed by a learned potential and then loosely by DFT, which in a few left the potential's cell as it was.", "In our tests the cohesive energies of 22 transition metals missed by 0.4 eV per atom on average, and a compound carries its elements' errors in proportion.", "Without spin–orbit coupling, which lowers free atoms of Tl, Pb, Bi and Po, the cohesive energy is too high.", "The states at the Fermi level are averaged over about 0.1 eV.", "A label such as Sc1 counts that element's sites, in the structure's order.", "The formation energy is relative to hcp Sc (ferromagnetic in r²SCAN+rVV10, unlike the real metal; the moments lower that metal by about 40 meV per Sc atom), rhombohedral Bi and rhombohedral Sb.", "Our list of phases has no other structure of this formula, so none was compared."], "structure": {"cell": {"a": 7.229, "b": 12.51, "c": 7.23, "beta": 109.45}, "sites": [["Sc", "4c", 0.25, 0.25, 0], ["Sc", "8f", 0.2431, 0.0854, 0.4982], ["Bi", "4e", 0, 0.5816, 0.25], ["Sb", "4e", 0, 0.2519, 0.25], ["Sb", "4e", 0, 0.9164, 0.25]], "relaxed_in": "r²SCAN+rVV10", "before_relaxation": {"source": "a calculated one from the Alexandria database", "space_group": "C2/c", "cell": {"a": 7.272, "b": 12.588, "c": 7.264, "beta": 109.45}, "sites": [["Sc", "4c", 0.25, 0.25, 0], ["Sc", "8f", 0.2411, 0.0858, 0.4973], ["Bi", "4e", 0, 0.5811, 0.25], ["Sb", "4e", 0, 0.2527, 0.25], ["Sb", "4e", 0, 0.9162, 0.25]]}}, "values": {"formation_energy_eV_per_atom": -1.039, "energy_above_hull_meV_per_atom": 5, "cohesive_energy_eV_per_atom": 4.5, "band_gap_eV": 0.0, "states_at_fermi_level_per_eV_per_atom": 0.15, "unenhanced_sommerfeld_coefficient_mJ_per_K2_per_mol_of_atoms": 0.35, "density_g_per_cm3": 6.33, "volume_Å3_per_atom": 25.69, "magnetic_order": "none", "formation_energy_with_spin_orbit_eV_per_atom": -1.033, "band_gap_with_spin_orbit_eV": 0.0, "states_at_fermi_level_with_spin_orbit_per_eV_per_atom": 0.16, "dimensions_of_bonding": 3, "is_polar": false, "nearest_neighbours_Å": {"Sc–Sb": 2.92, "Sc–Bi": 2.97}, "neighbours": {"Sc1": "4 Sb at 2.95 Å and 2 Bi at 2.97 Å", "Sc2": "4 Sb (2 at 2.92, 1 at 2.94 and 1 at 2.95 Å) and 2 Bi at 2.98 Å", "Bi": "6 Sc (2 at 2.97 and 4 at 2.98 Å) [octahedron]", "Sb1": "6 Sc (2 at 2.92, 2 at 2.94 and 2 at 2.95 Å) [octahedron]", "Sb2": "6 Sc (2 at 2.92 and 4 at 2.95 Å) [octahedron]"}, "lowest_mixture_of_other_formulas": [{"formula": "Sc2BiSb", "space_group": "P6_3/mmc", "share_of_atoms": 0.667, "formation_energy_eV_per_atom": -1.001, "structure_is_by_analogy": true}, {"formula": "ScSb", "space_group": "Fm-3m", "share_of_atoms": 0.333, "formation_energy_eV_per_atom": -1.13, "structure_is_from": "the Materials Project"}], "energy_above_that_mixture_meV_per_atom": 5}, "notes_on_the_results": {"notes": ["The relaxed crystal is itself among the listed phases, one from Alexandria.", "No lower state came from starting with parallel spins.", "Its electrons could fill whole bands, but these overlap the next by at least 1.24 eV."], "on_the_method": {"known_error": "On compounds with a large volume per atom in our tests, it missed measured formation enthalpies by 0.06 eV per atom and volumes by 1.7% on average. Its competing phases and elements may have used any of our builds. Put on one zero, their energies agreed within 0.13 meV per atom in nine of ten, but about one magnetic run in fifty ended in another state."}}, "run_times": {"relaxation_and_ground_state": ["The learned potential PET-MAD, first guess at the structure, which DFT may not use (12 atoms): 12 s on 4 vCPUs (AMD EPYC).", "r²SCAN+rVV10 single point, 2 runs (12 atoms): 11 s (96 k-points, light settings) and 19 s (36 k-points, spin-polarised) on 4 vCPUs (AMD EPYC).", "r²SCAN+rVV10 single point, 3 runs (12 atoms): from 8 s (96 k-points, spin-polarised, light settings) to 14 s (288 k-points) on 16 vCPUs (AMD EPYC), summing to 35 s.", "r²SCAN+rVV10 relaxation (12 atoms, 5×5×5 k-mesh, 4 steps): 8 s on 16 vCPUs (AMD EPYC).", "r²SCAN+rVV10 single point with band energies (12 atoms, 160 k-points, bands at 241 k-points): 24 s on 16 vCPUs (Intel Xeon).", "r²SCAN+rVV10 single point with density of states (12 atoms, 4×4×4 k-mesh, 8×8×8 k-mesh for the density of states): 10 s on 16 vCPUs (Intel Xeon).", "r²SCAN+rVV10+SOC single point with density of states (12 atoms, 4×4×4 k-mesh, 8×8×8 k-mesh for the density of states): 49 s on 16 vCPUs (AMD EPYC).", "Together these used 36 vCPU-minutes."]}}